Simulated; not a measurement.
{"formula": "Hf7As2P2", "space_group": "Imm2", "property": "orbital make-up of the electronic states", "method": {"name": "r²SCAN, with Löwdin's projections of the states", "program": "our DFT code", "known_error": "In our tests on 61 crystals, our DFT code and VASP agreed within 0.05 eV on a centre and 1 point on a share nine times in ten, but another choice of orbitals often changes a share by 10 to 60% of itself, and typically moves a centre by 0.1 eV, or by 0.3 for an early metal's d and 0.7 for a metal's p."}, "notes": ["Our DFT code projects the states on free atoms' orbitals, made orthogonal by Löwdin's method, and our own script averages over energy, so counts and shares are approximate.", "A shell's centre is the mean energy of the middle 80% of its filled states, over all its element's atoms, and its marks are the means around their 10% and 90% points. Its count includes its share of the bonds, so a formally empty shell has one too.", "Energies are from the Fermi level, and states are counted down to −17 eV. A shell may have gaps between its marks, so its centre is a mean and needn't be a level. Weight in a distant band can pull a mark far out, and the centre too.", "Densities of states are of both spins, and are converged to about 5%, except beside narrow peaks and in dips. Those at the Fermi level are averaged over about 0.1 eV, so beside a steep edge they take in its tail.", "The rest of the states lies in shells that aren't named, such as most elements' outer s, or in no orbital, as between the atoms. Most metals' empty p shells aren't projected on, so their neighbours' counts and shares take in part of that weight.", "These states are calculated without spin–orbit coupling, which would split Hf 5d."], "structure": {"cell": {"a": 3.555, "b": 14.025, "c": 8.239}, "sites": [["Hf", "2a", 0, 0, 0], ["Hf", "4d", 0, 0.1168, 0.4112], ["Hf", "4d", 0, 0.3227, 0.6193], ["Hf", "4d", 0, 0.3504, 0.2394], ["As", "2a", 0, 0, 0.6723], ["As", "2b", 0, 0.5, 0.7591], ["P", "4d", 0, 0.2476, 0.9222]], "relaxed_in": "r²SCAN", "starting_structure": "a calculated one from the Alexandria database"}, "values": {"filled_shells": {"Hf 5d": {"electrons_per_atom": 3.2, "centre_eV": -2.35, "lower_mark_eV": -7.3, "upper_mark_eV": -0.5}, "As 4s": {"electrons_per_atom": 1.4, "centre_eV": -11.92, "lower_mark_eV": -12.8, "upper_mark_eV": -9.6}, "As 4p": {"electrons_per_atom": 3.7, "centre_eV": -4.0, "lower_mark_eV": -5.9, "upper_mark_eV": -1.8}, "P 3p": {"electrons_per_atom": 3.6, "centre_eV": -4.53, "lower_mark_eV": -6.2, "upper_mark_eV": -2.8}}, "states_at_the_fermi_level_per_eV_per_atom": 0.52, "mean_states_per_eV_per_atom_in_ranges_from_the_fermi_level": {"−1.5 to 0 eV": 0.78, "−0.3 to 0 eV": 0.44, "0 to 0.3 eV": 0.53, "0 to 1.5 eV": 0.48}, "shares_at_the_fermi_level_percent": {"Hf 5d": 85, "As 4p": 3, "P 3p": 3, "the rest": 8}, "states_at_the_fermi_level_per_eV_per_atom_of_its_element": {"Hf 5d": 0.7, "As 4s": 0.009, "As 4p": 0.099, "P 3p": 0.082}}, "ground_state": {"method": "r²SCAN", "program": "our DFT code", "energy_above_hull_meV_per_atom": 24, "magnetic_order": "none"}, "notes_on_the_results": {"notes": ["Within 1.5 eV of the Fermi level the density of states, per eV and atom and averaged over about 0.1 eV, is highest (1.09) at −1.15 eV. It stays above half of that from −1.78 to −0.33 eV, which reaches beyond those 1.5 eV. Within 1.5 eV of the Fermi level it is lowest (0.33) at +0.40 eV."]}, "run_times": {"this_property": ["Our DFT code, r²SCAN single point with density of states (11 atoms, 10×10×10 k-mesh, 19×19×19 k-mesh for the density of states): 4.4 min on 16 vCPUs (AMD EPYC)."]}}